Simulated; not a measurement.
{"formula": "MnSnO3", "space_group": "R3c", "property": "relaxed structure and formation energy", "method": {"name": "r²SCAN+U (U = 1.7 eV on Mn)", "program": "dft", "known_error": "On oxides and halides with a U in our tests, it missed measured formation enthalpies by 0.03 eV per atom and volumes by 1% on average. Its competing phases and elements may have used any of our builds. Put on one zero, their energies agreed within 0.13 meV per atom in nine of ten, but about one magnetic run in fifty ended in another state."}, "notes": ["A learned potential took the relaxation's first steps, and DFT finished it. No distortion of lower symmetry was looked for, except any that an order of spins or orbitals brings, so the crystal may be unstable against one.", "The values with spin–orbit coupling rest on a further run, with no atom moved and the spins started along c. All the others leave it out.", "The hull is built from a list of measured and predicted phases of these elements, in the same method. Most of those were relaxed by a learned potential and then loosely by DFT, which in a few left the potential's cell as it was.", "The energies of the metals with a U, and of O₂, F₂ and Cl₂, each have a shift that is fitted to measured formation enthalpies.", "The formation energy is relative to Mn's fitted energy, grey Sn and O₂'s fitted energy.", "The relaxed crystal is itself among the listed phases, one from the Materials Project.", "In our tests on oxides of divalent Mn or Ni, the gap in r²SCAN with a U was mostly too narrow, by up to 1.8 eV.", "r²SCAN+U can choose the wrong magnetic order, or give one to a crystal that really has none."], "values": {"formation_energy_eV_per_atom": -1.969, "energy_above_hull_meV_per_atom": 14, "band_gap_eV": 1.19, "gap_is_direct": false, "least_direct_gap_eV": 1.3, "density_g_per_cm3": 6.23, "volume_Å3_per_atom": 11.82, "magnetic_order": "antiferromagnetic", "kind_of_order_is_decided_in_this_method": true, "net_moment_μB_per_formula_unit": 0.0, "formation_energy_with_spin_orbit_eV_per_atom": -1.964, "band_gap_with_spin_orbit_eV": 1.19, "dimensions_of_bonding": 3, "is_polar": true, "nearest_neighbours_Å": {"Sn–O": 2.04, "Mn–O": 2.11}, "neighbours": {"Mn": "6 O (3 at 2.11 and 3 at 2.35 Å) [MnO₆ octahedron, uneven bonds, angles 73 to 111°]", "Sn": "6 O (3 at 2.04 and 3 at 2.11 Å) [SnO₆ octahedron, angles 83 to 99°]", "O": "2 Sn at 2.04 and 2.11 Å and 2 Mn at 2.11 and 2.35 Å"}, "shortest_distances_of_other_pairs_Å": {"Mn–Sn": 3.08, "Mn–Mn": 3.9, "Sn–Sn": 3.9}, "lowest_mixture_of_other_formulas": [{"formula": "Mn2SnO4", "space_group": "Imma", "share_of_atoms": 0.7, "formation_energy_eV_per_atom": -1.989, "structure_is_from": "the Materials Project"}, {"formula": "SnO2", "space_group": "P4_2/mnm", "share_of_atoms": 0.3, "formation_energy_eV_per_atom": -1.968, "structure_is_from": "the Materials Project"}], "energy_above_that_mixture_meV_per_atom": 14}, "measured": ["Measured on MnSnO3 (R-3): volume 12.02 Å³/atom (diffraction)."], "structure": {"cell": {"a": 5.393, "c": 14.071}, "sites": [["Mn", "6a", 0, 0, 0], ["Sn", "6a", 0, 0, 0.2186], ["O", "18b", 0.0497, 0.3544, 0.2885]], "relaxed_in": "r²SCAN+U (U = 1.7 eV on Mn)", "before_relaxation": {"source": "a calculated one from the Materials Cloud three-dimensional crystals database, as copied in the data set Massive Atomic Diversity", "space_group": "R3c", "cell": {"a": 5.375, "c": 14.061}, "sites": [["Mn", "6a", 0, 0, 0], ["Sn", "6a", 0, 0, 0.2189], ["O", "18b", 0.0428, 0.3581, 0.287]]}}, "notes_on_the_results": {"notes": ["Through its 6 O, Mn shares a face with 1 Sn, edges with 3 Sn, and corners with 6 Mn (Mn–O–Mn 122°) and 3 Sn. Through its 6 O, Sn shares a face with 1 Mn, edges with 3 Mn, and corners with 3 Mn and 6 Sn (Sn–O–Sn 139°).", "Another structure of this formula, a measured one (COD 1004021) in space group R-3, lies 12 meV per atom below the crystal. That structure has a formation energy of −1.981 eV per atom and 12.1 Å³ per atom, and is listed with 10 atoms in its primitive cell. On its own mesh of k-points, that structure's gap is 1.5 eV in r²SCAN+U (a full calculation may find another magnetic order, and a gap that differs by about 1 eV).", "Occupations of the d shells' natural orbitals, out of 1 for each spin, with U = 1.7 eV on Mn: Mn, majority 1.00 × 2, 0.99 × 3 and minority 0.08 × 2, 0.04, 0.03 × 2.", "The band gap is indirect, from a point near k = (0, 0, 0.64) to Γ. At their nearest, the two edges' k-points lie 0.28 Å⁻¹ apart. The least direct gap lies at Γ. Here k is in the reciprocal axes of the conventional cell."]}, "run_times": {"relaxation_and_ground_state": ["r²SCAN+U single point, 8 runs (10 atoms, spin-polarised): from 11 s (108 k-points) to 26 s (7×7×7 k-mesh) on 4 vCPUs (AMD EPYC), summing to 2.5 min.", "r²SCAN+U single point, 4 runs (20 atoms, spin-polarised, light settings): from 9 s (81 k-points) to 16 s (100 k-points) on 16 vCPUs (AMD EPYC), summing to 49 s.", "r²SCAN+U search for the lowest filling of the orbitals (10 atoms, 25 k-points, spin-polarised, light settings): 12 s on 4 vCPUs (AMD EPYC).", "r²SCAN+U relaxation (10 atoms, 162 k-points, spin-polarised, 6 steps): 10 s on 16 vCPUs (AMD EPYC).", "r²SCAN+U single point with band energies, 3 runs (10 atoms, 7×7×7 k-mesh, spin-polarised): from 9 s (bands at 7 k-points) to 14 s (bands at 91 k-points) on 16 vCPUs (AMD EPYC), summing to 33 s.", "r²SCAN+U single point with band energies (10 atoms, 4×4×4 k-mesh, bands at 12 k-points, spin-polarised): 11 s on 4 vCPUs (AMD EPYC).", "r²SCAN+U+SOC single point with band energies (10 atoms, 4×4×4 k-mesh, bands at 12 k-points): 69 s on 4 vCPUs (AMD EPYC).", "Together these used 40 vCPU-minutes."]}}